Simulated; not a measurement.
{"property": "core-level binding energies and their shifts (XPS)", "surface": "bare hexagonal La₂O₃(0001)", "species": "What this step leaves on the surface.", "step": "Dissociative adsorption, on bare hexagonal La₂O₃(0001): MoO₂Cl₂ dissociates at its bond to Cl", "equation": "MoO₂Cl₂ → MoO₂Cl* + Cl*", "notation": "A star marks what is bound to the surface.", "molecules": ["MoO₂Cl₂, dichlorodioxomolybdenum"], "structure_from": "r²SCAN+rVV10 in our DFT code relaxed it, after a search with a learned potential. In that functional the step's energy is -3.19 eV, where a negative one is downhill. That doesn't show that the step occurs, and the product may have lower forms.", "series": ["Core levels after a step on several surfaces: MoO₂Cl₂ dissociates at its bond to Cl, changing the surface"], "slab": "The slab was cut from the bulk crystal, with 2 layers of five planes, of which the lowest is held. Its back is bare and relaxed. Here its cell has 56 O, 36 La, Mo and 2 Cl in all, on 1.20 nm², which makes 0.83 of the added species per nm².", "definition": "A binding energy is the energy that takes one electron out of that atom's core shell, with the other electrons relaxed and the nuclei held, as in the main line of an X-ray photoelectron spectrum (XPS). It counts from the clean face's vacuum level, with the substrate's own lines held where they are on the clean face, as spectra are aligned in practice. A measured spectrum counts from the sample's Fermi level, and so lies several eV lower, so it's the distances between the lines here, the substrate's included, that compare with one. A shift is this line less the other, so that a positive one is a higher binding energy. Its initial-state part is the change in the depth of the shell's Kohn–Sham level without a hole, and its final-state part is the rest, which is negative where the hole is better screened. Satellites, multiplets and vibrations are left out.", "method": "Plane-wave PAW DFT in VASP 6.6.1, in r²SCAN, HSE06 and PBEsol, all on that one structure, with a cutoff of 450 eV, real-space projectors, Gaussian smearing of 0.05 eV, the Γ point, and the Coulomb kernel cut off across the vacuum. The PAW files are O, La, Mo_sv and Cl_GW. Each energy is the difference of two self-consistent total energies, with and without the hole (ΔSCF). The hole is spherical and has no spin, and the rest of the core is frozen. The runs have no spin. The electron leaves the slab. Our own classical correction turns the thin slab, with a hole in every cell, into a thick solid with one hole. It treats the hole as a charge in a layered dielectric (after Komsa and Pasquarello, Phys. Rev. Lett. 110, 095505, 2013), whose permittivity is the slab's own answer to a field in r²SCAN. With a hole the bands' fillings are held, with few or no empty bands, so VASP's warnings of too few bands and of their order are expected. The energy is minimised until a step gains under 3 meV, or for at most 16 steps (twice, if those still gain over 30), in PBEsol from the ground state's orbitals, and then in each other functional from the last one's. That aims at the state which grows out of the ground state, though where the hole pulls an empty level down, electrons can drift into it. Charges are Bader's, from critic2, and count the hole's own. They're only a rough guide to a shift, since a hole makes its atom's basin swell, and the border between two atoms of one element moves easily. So a species' gain of Bader electrons overstates what the hole draws from the slab, most of all where its atom is bonded to the surface. A bond here is a distance within about 0.4 Å of the sum of two covalent radii.", "scale": "", "known_errors": "Our lab check was on OH, water and small molecules on oxides, half of them on TiO₂. r²SCAN missed 14 measured shifts between two lines of one element in one sample by 0.30 eV on average, or 11% of their mean size (HSE06 by 0.31 eV and PBEsol by 0.29 eV), and by 1.1 at most, and had the right sign in 14 of the 14 of 0.2 eV or more. It missed 4 distances between lines of unlike elements by 0.34 eV on average, or 0.16% (HSE06 by 0.26 eV and PBEsol by 0.53 eV), and by 0.5 at most. That met our own marks. It had no case like this one, with such a species on this sort of substrate, so these values' errors may be larger. A transition metal's own line in a compound is less sure: r²SCAN missed 6 measured shifts of Ti, Cr, Fe and Co between gases by 0.45 eV on average, or 18% (HSE06 by 0.30 eV). The scale of Mo is set in a metallic crystal, and carries over to other materials less well. On such scales r²SCAN's binding energies of gases were off from measurements by -0.1 to +0.1 eV for Sn, -1.2 to -0.3 eV for Ti, -1.1 to -0.3 eV for Cr, +0.3 to +0.4 eV for Fe and +0.2 to +0.9 eV for Co (at most 0.3%), and no other element was tested. A distance between such a line and another element's has that error too, and shifts between like compounds should be surer. On the molecules by which we chose the PAW files, r²SCAN's shifts differed on average from those of all-electron PySCF, whose whole core relaxes, by 0.17 eV for Mo (3%; 4 molecules; 0.04 eV in the final-state part alone), 0.09 eV for Cl (3%; 7 molecules; 0.03 eV in the final-state part alone) and 0.03 eV for O (2%; 8 molecules; 0.05 eV in the final-state part alone). In tests on a few insulators and semiconductors, a line moved by 0.03 eV on average and 0.16 at most with the holes twice as far apart, at the same coverage (21 holes, in PBEsol); by 0.03 eV on average and 0.10 at most with a thicker slab (9 holes, in PBEsol); by 0.01 eV on average and 0.08 at most with a finer k-mesh (15 holes, in PBEsol); by 0.03 eV on average and 0.13 at most with a cutoff of 600 eV and exact projectors (9 holes, in r²SCAN). Between our thin slabs of one compound, the distance of the substrate's own lines from each other varies by up to about 0.4 eV (0.7 in SrTiO₃). No shift of a surface species from a free molecule was checked against measurements, and such a one also has the error of the face's vacuum level. The lines are for this coverage, and include the field of the species in the other cells. In three PBEsol tests outside metals, a quarter of the coverage moved a line by 0.14 to 0.37 eV, or 14 to 27% of the species' change to the vacuum level. A line also depends on its structure: bonds 0.02 Å shorter moved one molecule's Hf 4f by 0.22 eV.", "not_calculated": "La's line, which charge transfer splits in two.", "substrate": {"about": "Its own lines are of a hole on one atom near the clean slab's middle, which is only 5 Å under its outermost atoms, moved by their initial-state shifts to the mean of that element's atoms there.", "doubt": "The energy of the hole in O was slow to settle, so such a line, and the shifts from it, are less sure.", "binding_energy_eV": {"O 1s": {"r²SCAN": 533.14, "HSE06": 533.09, "PBEsol": 533.43}}, "electronic_permittivity_in_the_slab's_middle_in_r²SCAN": 4.5, "change_of_the_vacuum_level_from_the_clean_face's_in_r²SCAN_eV": 1.6}, "lines": [{"line": "Mo 3d5/2", "atom": "Mo1", "which_is": "Mo in ClMoO2, bonded to 2 O and Cl, and to 2 O of the surface", "atoms_like_it_with_itself": 1, "bond_lengths_ang": {"O": [1.76, 1.76], "Cl": [2.29], "surface O": [1.76, 2.22]}, "height_over_the_clean_face's_outermost_heavy_atom_ang": 2.1, "doubt": "Its energy was slow to settle, as La₂O₃'s is without a hole too, and so is a little less sure. The functionals differ by over 1 eV, which is far more than usual.", "binding_energy_eV": {"r²SCAN": 236.16, "HSE06": 236.98, "PBEsol": 235.78}, "shifts": [{"from": "free MoO2Cl2's Mo bonded to 2 O and 2 Cl", "eV": {"r²SCAN": -3.45, "HSE06": -3.3, "PBEsol": -3.36}, "initial-state_part_in_r²SCAN_eV": -1.82, "final-state_part_in_r²SCAN_eV": -1.63}], "in_r²SCAN": {"bader_charge_without_and_with_the_hole_e": [2.61, 2.3], "species'_gain_of_bader_electrons_with_the_hole": 0.56, "correction_for_the_hole's_images_already_included_eV": 3.18}}, {"line": "Cl 2p3/2", "atom": "Cl2", "which_is": "Cl, bonded to 3 La of the surface", "atoms_like_it_with_itself": 1, "bond_lengths_ang": {"surface La": [2.89, 2.91, 3.01]}, "height_over_the_clean_face's_outermost_heavy_atom_ang": 1.0, "doubt": "Its energy was slow to settle, as La₂O₃'s is without a hole too, and so is a little less sure.", "binding_energy_eV": {"r²SCAN": 203.16, "HSE06": 203.21, "PBEsol": 203.18}, "shifts": [{"from": "free MoO2Cl2's Cl bonded to Mo", "eV": {"r²SCAN": -3.38, "HSE06": -3.38, "PBEsol": -3.39}, "initial-state_part_in_r²SCAN_eV": -2.22, "final-state_part_in_r²SCAN_eV": -1.16}], "in_r²SCAN": {"bader_charge_without_and_with_the_hole_e": [-0.76, 0.02], "species'_gain_of_bader_electrons_with_the_hole": 0.13, "correction_for_the_hole's_images_already_included_eV": 2.99}}, {"line": "O 1s", "atom": "O3", "which_is": "O in ClMoO2, bonded to Mo, and to La of the surface", "atoms_like_it_with_itself": 2, "bond_lengths_ang": {"Mo": [1.76], "surface La": [2.43]}, "height_over_the_clean_face's_outermost_heavy_atom_ang": 1.9, "doubt": "Its energy was slow to settle, as La₂O₃'s is without a hole too, and so is a little less sure.", "binding_energy_eV": {"r²SCAN": 534.32, "HSE06": 534.34, "PBEsol": 534.45}, "shifts": [{"from": "the substrate's own line", "eV": {"r²SCAN": 1.18, "HSE06": 1.25, "PBEsol": 1.03}, "initial-state_part_in_r²SCAN_eV": 1.02, "final-state_part_in_r²SCAN_eV": 0.16}, {"from": "free MoO2Cl2's O bonded to Mo", "eV": {"r²SCAN": -4.07, "HSE06": -4.1, "PBEsol": -4.01}, "initial-state_part_in_r²SCAN_eV": -2.67, "final-state_part_in_r²SCAN_eV": -1.4}], "in_r²SCAN": {"bader_charge_without_and_with_the_hole_e": [-1.0, -0.65], "species'_gain_of_bader_electrons_with_the_hole": 0.36, "range_of_the_like_atoms'_initial-state_shifts_from_this_one_eV": [0.0, 0.11], "correction_for_the_hole's_images_already_included_eV": 3.17}}, {"line": "Cl 2p3/2", "atom": "Cl4", "which_is": "Cl in ClMoO2, bonded to Mo", "atoms_like_it_with_itself": 1, "bond_lengths_ang": {"Mo": [2.29]}, "height_over_the_clean_face's_outermost_heavy_atom_ang": 4.4, "doubt": "Its energy was slow to settle, as La₂O₃'s is without a hole too, and so is a little less sure.", "binding_energy_eV": {"r²SCAN": 202.7, "HSE06": 202.74, "PBEsol": 202.76}, "shifts": [{"from": "free MoO2Cl2's Cl bonded to Mo", "eV": {"r²SCAN": -3.84, "HSE06": -3.85, "PBEsol": -3.81}, "initial-state_part_in_r²SCAN_eV": -2.7, "final-state_part_in_r²SCAN_eV": -1.14}], "in_r²SCAN": {"bader_charge_without_and_with_the_hole_e": [-0.52, 0.12], "species'_gain_of_bader_electrons_with_the_hole": 0.31, "correction_for_the_hole's_images_already_included_eV": 3.44}}, {"line": "O 1s", "atom": "O5", "which_is": "surface O bonded to 3 La, and to Mo of the species", "atoms_like_it_with_itself": 1, "bond_lengths_ang": {"La": [2.35, 2.35, 2.36], "species Mo": [2.22]}, "height_over_the_clean_face's_outermost_heavy_atom_ang": -0.1, "doubt": "Its energy was slow to settle, as La₂O₃'s is without a hole too, and so is a little less sure.", "binding_energy_eV": {"r²SCAN": 533.52, "HSE06": 533.51, "PBEsol": 533.76}, "shifts": [{"from": "the substrate's own line", "eV": {"r²SCAN": 0.38, "HSE06": 0.42, "PBEsol": 0.33}, "initial-state_part_in_r²SCAN_eV": 0.22, "final-state_part_in_r²SCAN_eV": 0.16}], "in_r²SCAN": {"bader_charge_without_and_with_the_hole_e": [-1.33, -0.84], "correction_for_the_hole's_images_already_included_eV": 2.97}}, {"line": "O 1s", "atom": "O6", "which_is": "surface O bonded to La, and to Mo of the species", "atoms_like_it_with_itself": 1, "bond_lengths_ang": {"La": [2.44], "species Mo": [1.76]}, "height_over_the_clean_face's_outermost_heavy_atom_ang": 1.8, "doubt": "Its energy was slow to settle, as La₂O₃'s is without a hole too, and so is a little less sure.", "binding_energy_eV": {"r²SCAN": 534.35, "HSE06": 534.37, "PBEsol": 534.49}, "shifts": [{"from": "the substrate's own line", "eV": {"r²SCAN": 1.21, "HSE06": 1.28, "PBEsol": 1.06}, "initial-state_part_in_r²SCAN_eV": 1.06, "final-state_part_in_r²SCAN_eV": 0.15}], "in_r²SCAN": {"bader_charge_without_and_with_the_hole_e": [-0.99, -0.65], "correction_for_the_hole's_images_already_included_eV": 3.17}}, {"line": "O 1s", "atom": "O7", "which_is": "surface O bonded to 6 La", "atoms_like_it_with_itself": 1, "bond_lengths_ang": {"La": [2.58, 2.62, 2.72, 2.84, 2.85, 2.93]}, "height_over_the_clean_face's_outermost_heavy_atom_ang": -2.0, "doubt": "Its energy was slow to settle, as La₂O₃'s is without a hole too, and so is a little less sure.", "binding_energy_eV": {"r²SCAN": 532.79, "HSE06": 532.73, "PBEsol": 533.04}, "shifts": [{"from": "the substrate's own line", "eV": {"r²SCAN": -0.35, "HSE06": -0.36, "PBEsol": -0.39}, "initial-state_part_in_r²SCAN_eV": -0.13, "final-state_part_in_r²SCAN_eV": -0.22}], "in_r²SCAN": {"bader_charge_without_and_with_the_hole_e": [-1.43, -0.87], "correction_for_the_hole's_images_already_included_eV": 2.78}}], "agreement_of_the_functionals": {"shifts_whose_sign_they_agree_on": 8, "shifts_whose_sign_they_disagree_on": 0, "their_mean_span": "0.11 eV, or 5% of the shifts' mean size"}, "clean_face's_top_atoms'_binding_energies_in_r²SCAN_eV": ["O bonded to 3 La, 0.0 Å deep: 533.11", "O bonded to 6 La, 2.1 Å deep: 532.89"], "structure": {"about": "In Å, with z along the outward normal. The atoms with lines are numbered, and the rest of the species and the slab's nearest atoms follow.", "cell_ang": [[11.786, 0.0, 0.0], [-5.893, 10.207, 0.0], [0.0, 0.0, 25.0]], "atoms": ["Mo1 0.00 0.00 0.00", "Cl2 -1.97 -3.66 -1.05", "O3 1.40 -1.05 -0.24", "Cl4 -0.04 0.02 2.29", "O5 0.04 -0.06 -2.22", "O6 -1.62 -0.63 -0.30", "O7 -0.15 -2.48 -4.10", "O 0.22 1.72 -0.29", "La -2.02 -1.12 -2.66", "La 0.02 2.24 -2.66", "La 2.04 -1.27 -2.57", "La -1.93 -3.50 -5.67", "La 0.13 -4.72 -2.76", "La 1.98 -3.50 -5.68", "La 0.02 -0.09 -5.64", "La -4.03 -4.67 -2.80", "O -1.97 0.98 -4.19", "O 2.02 1.02 -4.28", "O 2.02 -3.56 -2.21", "O 0.04 -4.63 -6.36", "O -4.01 -0.08 -2.25", "O -1.95 -1.21 -6.34", "O -3.87 -6.87 -2.32", "O 1.95 -1.26 -6.31", "O -1.99 3.33 -2.21", "O 3.99 -0.09 -2.13", "O -1.85 -5.62 -4.16"]}, "run_times": ["the ground state of a slab in VASP, in PBEsol and then r²SCAN and then HSE06, with its answer to a field (95 atoms): 5,194 s on 16 vCPUs (Intel Xeon).", "a core hole of a slab in VASP, in PBEsol and then r²SCAN and then HSE06, 7 runs (95 atoms): 1,690 to 4,697 s each on 16 vCPUs (AMD EPYC)."]}